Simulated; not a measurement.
{"formula": "AgPtCl2F4", "space_group": "C2/m", "property": "magnetic ground state among collinear orders", "method": {"name": "r²SCAN", "program": "dft", "known_error": "On oxides and halides that come out as metals without a U in our tests, it told rightly whether a magnet has a net moment or is an antiferromagnet in 25 of 44, and gave moments to 32 of 38 that have no magnetic order. Its competing phases and elements may have used any of our builds. Put on one zero, their energies agreed within 0.13 meV per atom in nine of ten, but about one magnetic run in fifty ended in another state."}, "notes": ["The moments are spins alone, and a site's is that within a sphere whose radius is about 0.4 of its atom's shortest bond.", "The values with spin–orbit coupling rest on a further run, with no atom moved and the spins started along c. All the others leave it out.", "Without a U, r²SCAN can turn an insulating oxide or halide with moments into a metal.", "r²SCAN can give a metal moments that are too large, or that the real one lacks, and can choose the wrong order."], "caution": "Some of these results are doubtful; see the notes after them.", "structure": {"cell": {"a": 9.228, "b": 6.521, "c": 4.967, "beta": 119.1}, "sites": [["Ag", "2a", 0, 0, 0], ["Pt", "2d", 0, 0.5, 0.5], ["Cl", "4i", 0.2533, 0, 0.5067], ["F", "8j", 0.0813, 0.2853, 0.8117]], "relaxed_in": "r²SCAN", "starting_structure": "a calculated one, made by putting other elements into a structure from the Materials Project or the Crystallography Open Database and relaxing it with the learned potential PET-OMat"}, "values": {"magnetic_order": "ferromagnetic", "kind_of_order_is_decided_in_this_method": false, "net_moment_μB_per_formula_unit": 0.95, "magnetisation_T": 0.085, "site_moments_μB": {"Ag": 0.34, "Pt": 0.1, "Cl": 0.14}, "spin_polarisation_at_fermi_level_percent": -63, "with_spin_orbit": {"sizes_of_spin_moments_μB": {"Ag": 0.32}, "net_spin_moment_μB_per_formula_unit": 0.87}, "without_it_on_the_same_k_points": {"sizes_of_spin_moments_μB": {"Ag": 0.34}, "net_spin_moment_μB_per_formula_unit": 0.93}, "list_of_orders": [{"order": "parallel spins", "energy_meV_per_magnetic_atom": 0}, {"order": "spins opposed in none of the Ag–Ag pairs at 4.97 Å and all at 5.65 Å", "energy_meV_per_magnetic_atom": 2.4}, {"order": "spins opposed in all of the Ag–Ag pairs at 4.97 Å and all at 5.65 Å", "energy_meV_per_magnetic_atom": 4.1}, {"order": "spins opposed in all of the Ag–Ag pairs at 4.97 Å and none at 5.65 Å", "energy_meV_per_magnetic_atom": 5.0}]}, "ground_state": {"method": "r²SCAN", "program": "dft", "energy_above_hull_meV_per_atom": 21}, "notes_on_the_results": {"notes": ["By their coarse meshes of k-points, the list's energies can be several meV off.", "The polarisation is averaged over about 0.1 eV, and is negative since it favours the minority spin.", "The crystal's relaxation began in space group P-1 with 8 atoms in the primitive cell, and ended within 0.03 Å of the higher symmetry of space group C2/m.", "The magnetic order is undecided, since the lowest states are too close to rank with confidence. One of them has opposed spins and no net moment, and the values are for another.", "This is the lowest state found from eight collinear starts. The list's distances and energies, per Ag, are from rougher runs with fewer k-points, on the structure relaxed from parallel spins. With the two compared states relaxed and with the full k-points, the best other state lies 1.7 meV per Ag higher. The list leaves out further states, from +6.7 up.", "It isn't a half-metal: the majority spin has a gap of 1.68 eV, but the Fermi level lies 0.09 eV below it."]}}